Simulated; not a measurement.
{"formula": "AgHgPS4", "space_group": "Pc", "property": "orbital make-up of the electronic states", "method": {"name": "r²SCAN, with Löwdin's projections of the states", "program": "our DFT code", "known_error": "In our tests on 61 crystals, our DFT code and VASP agreed within 0.05 eV on a centre and 1 point on a share nine times in ten, but another choice of orbitals often changes a share by 10 to 60% of itself, and typically moves a centre by 0.1 eV, or by 0.3 for an early metal's d and 0.7 for a metal's p."}, "notes": ["Our DFT code projects the states on free atoms' orbitals, made orthogonal by Löwdin's method, and our own script averages over energy, so counts and shares are approximate.", "A shell's centre is the mean energy of the middle 80% of its filled states, over all its element's atoms, and its marks are the means around their 10% and 90% points. Its count includes its share of the bonds, so a formally empty shell has one too.", "Energies are from the valence-band top, and states are counted down to −12 eV, or −17 for Hg 5d, P 3p and S 3p. A shell may have gaps between its marks, so its centre is a mean and needn't be a level. Weight in a distant band can pull a mark far out, and the centre too.", "The shares of the highest filled and the lowest empty state are means over any states that are degenerate with them. Those within 0.3 eV can differ, since a flatter band nearby can outweigh that state.", "These states are calculated without spin–orbit coupling, which would split Hg 5d.", "The remaining notes are on the crystal's structure and ground state.", "r²SCAN puts Cu's and Ag's filled d levels too high, so such a compound's gap is typically 0.6 to 1.1 eV too narrow, and can close."], "caution": "Some of these results are doubtful; see the notes after them.", "values": {"filled_shells": {"Ag 4d": {"electrons_per_atom": 9.9, "centre_eV": -2.82, "lower_mark_eV": -4.0, "upper_mark_eV": -1.1}, "Hg 5d": {"electrons_per_atom": 9.9, "centre_eV": -6.49, "lower_mark_eV": -7.0, "upper_mark_eV": -4.8}, "P 3p": {"electrons_per_atom": 2.8, "centre_eV": null, "lower_mark_eV": null, "upper_mark_eV": -3.6}, "S 3p": {"electrons_per_atom": 4.7, "centre_eV": -2.82, "lower_mark_eV": -6.6, "upper_mark_eV": -0.5}}, "shares_within_0.3_eV_of_the_valence_band_top_percent": {"S 3p": 79, "Ag 4d": 15, "Hg 5d": 3, "the rest": 3}, "shares_within_0.3_eV_of_the_conduction_band_bottom_percent": {"S 3p": 34, "P 3p": 1, "the rest": 64}, "shares_of_the_highest_filled_state_percent": {"S 3p": 82, "Ag 4d": 13, "Hg 5d": 3, "the rest": 2}, "shares_of_the_lowest_empty_state_percent": {"S 3p": 30, "P 3p": 1, "the rest": 69}}, "structure": {"cell": {"a": 6.32, "b": 6.486, "c": 9.835, "beta": 129.13}, "sites": [["Ag", "2a", 0, 0.1379, 0], ["Hg", "2a", 0.2457, 0.3156, 0.745], ["P", "2a", 0.49, 0.1839, 0.4963], ["S", "2a", 0.1302, 0.3091, 0.2832], ["S", "2a", 0.4294, 0.1193, 0.0261], ["S", "2a", 0.6225, 0.3478, 0.7172], ["S", "2a", 0.7762, 0.2148, 0.4602]], "relaxed_in": "r²SCAN", "starting_structure": "a calculated one from the Open Quantum Materials Database"}, "ground_state": {"method": "r²SCAN", "program": "our DFT code", "energy_above_hull_meV_per_atom": 0, "magnetic_order": "none"}, "notes_on_the_results": {"notes": ["Part of P 3p lies far down, among the s bands, which pull its lower mark down to −13.3 eV, and can pull its centre too, which comes out at −7.94 eV, so neither is given as a value.", "The rest of the states lies in shells that aren't named, such as most elements' outer s, or in no orbital, as between the atoms. At the conduction-band bottom it is so large that the named shells are a poor description. Most metals' empty p shells aren't projected on, so their neighbours' counts and shares take in part of that weight."]}, "run_times": {"this_property": ["Our DFT code, r²SCAN single point with density of states (14 atoms, 4×4×4 k-mesh, 648-point k-mesh for the density of states): 42 s on 16 vCPUs (AMD EPYC)."]}}